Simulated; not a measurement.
{"formula": "LiBaLaBr6", "space_group": "P-31c", "property": "orbital make-up of the electronic states", "method": {"name": "r²SCAN+rVV10, with Löwdin's projections of the states", "program": "our DFT code", "known_error": "In our tests on 61 crystals, our DFT code and VASP agreed within 0.05 eV on a centre and 1 point on a share nine times in ten, but another choice of orbitals often changes a share by 10 to 60% of itself, and typically moves a centre by 0.1 eV, or by 0.3 for an early metal's d and 0.7 for a metal's p."}, "notes": ["Our DFT code projects the states on free atoms' orbitals, made orthogonal by Löwdin's method, and our own script averages over energy, so counts and shares are approximate.", "A shell's centre is the mean energy of the middle 80% of its filled states, over all its element's atoms, and its marks are the means around their 10% and 90% points. Its count includes its share of the bonds, so a formally empty shell has one too.", "Energies are from the valence-band top, and states are counted down to −12 eV, or −17 for Ba 5p, La 5d and Br 4p. A shell may have gaps between its marks, so its centre is a mean and needn't be a level. Weight in a distant band can pull a mark far out, and the centre too.", "The shares of the highest filled and the lowest empty state are means over any states that are degenerate with them. Those within 0.3 eV can differ, since a flatter band nearby can outweigh that state.", "The rest of the states lies in shells that aren't named, such as most elements' outer s, or in no orbital, as between the atoms. Most metals' empty p shells aren't projected on, so their neighbours' counts and shares take in part of that weight.", "The empty d shell of Ba is projected on for the shares, and not for the counts.", "The d shells of Ba and La are wide enough to take in part of the neighbours' states, so their weight in the filled states can be too high.", "The f shell of La is empty in the free atom, so its count is mixed in from other states, and its weight in the filled states depends much on the projection.", "r²SCAN puts the empty f levels of La too low, so their share of the lowest empty states can be too high.", "These states are calculated without spin–orbit coupling, which would split Ba 5p and Br 4p.", "The remaining notes are on the crystal's structure and ground state.", "The gap of a halide in r²SCAN+rVV10 is typically 25 to 35% too narrow, by our tests."], "structure": {"cell": {"a": 7.294, "c": 13.772}, "sites": [["Li", "2c", "1/3", "2/3", 0.25], ["Ba", "2b", 0, 0, 0], ["La", "2d", "2/3", "1/3", 0.25], ["Br", "12i", 0.0193, 0.3723, 0.1316]], "relaxed_in": "r²SCAN+rVV10", "starting_structure": "a calculated one from the Alexandria database"}, "values": {"filled_shells": {"Ba 5p": {"electrons_per_atom": 6.0, "centre_eV": -11.02, "lower_mark_eV": -11.7, "upper_mark_eV": -11.0}, "La 5d": {"electrons_per_atom": 1.6, "centre_eV": null, "lower_mark_eV": null, "upper_mark_eV": -0.6}, "La 4f": {"electrons_per_atom": 0.2, "centre_eV": -0.56, "lower_mark_eV": -1.3, "upper_mark_eV": -0.1}, "Br 4p": {"electrons_per_atom": 5.6, "centre_eV": -0.92, "lower_mark_eV": -1.9, "upper_mark_eV": -0.2}}, "shares_within_0.3_eV_of_the_valence_band_top_percent": {"Br 4p": 96, "La 4f": 1, "Ba 5d": 1, "La 5d": 1, "the rest": 1}, "shares_within_0.3_eV_of_the_conduction_band_bottom_percent": {"La 4f": 97, "Br 4p": 1, "Ba 5d": 1, "the rest": 1}, "shares_of_the_highest_filled_state_percent": {"Br 4p": 98, "La 4f": 1, "the rest": 1}, "shares_of_the_lowest_empty_state_percent": {"La 4f": 99, "the rest": 1}}, "ground_state": {"method": "r²SCAN+rVV10", "program": "our DFT code", "energy_above_hull_meV_per_atom": 90, "magnetic_order": "none"}, "notes_on_the_results": {"notes": ["Part of La 5d lies far down, among the s bands, which pull its lower mark down to −12.8 eV, and can pull its centre too, which comes out at −2.56 eV, so neither is given as a value.", "The highest energy at which Ba 5p holds most of the states is −10.99 eV, and the next band begins 8.80 eV above that."]}, "run_times": {"this_property": ["Our DFT code, r²SCAN+rVV10 single point with density of states, 2 runs (18 atoms, 48 k-points, 324-point k-mesh for the density of states): 18 to 38 s each on 16 vCPUs.", "Of these, the runs added for the analysis of the shells (methods run: r²SCAN+rVV10) used 10 vCPU-minutes.", "Of these, the runs added for the analysis of the band edges (methods run: r²SCAN+rVV10) used 4.8 vCPU-minutes.", "A calculation may also rest on runs that weren't added for it."]}}